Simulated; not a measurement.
{"formula": "HgSe0.119Te0.881", "space_group": "P3_221", "property": "random alloy", "of": {"alloy": "HgSe1-xTex", "x": 0.881}, "method": {"name": "r²SCAN+rVV10 on a special quasirandom cell of 84 atoms, at 0 K and without the entropy of mixing; the gap is HSE06's without spin–orbit coupling, self-consistent on one k-point, plus what a dense mesh adds in the end members, and with degenerate band edges averaged", "program": "The DFT code, and icet 4.0 for the arrangement", "known_error": "In our tests on 150 semiconductors to which it gave 1 to 4 eV, HSE06 missed the measured gap by 0.3 eV on average, and was up to about 1 eV too narrow in ionic ones; in 15 alloys, mostly of tetrahedral semiconductors, its bowing was 0.2 eV off on average."}, "notes": ["The distances are means over each shared site's 2 nearest atoms.", "Coordinates of k are in the reciprocal axes of the conventional cell."], "values": {"band_gap_eV": 1.03, "band_gap_with_spin_orbit_eV": 0.96, "gap_type": "indirect", "valence_top_at": "near k = (0.04, 0, 0.44)", "conduction_bottom_at": "Γ", "least_direct_gap_eV": 1.22, "gaps_to_the_conduction_edge_at_other_points_eV": {"M": 1.18}, "bowing_at_this_x_eV": 0.15, "end_members_gaps_in_this_structure_eV": {"HgSe": 1.42, "HgTe": 1.0}, "mixing_energy_meV_per_atom": 3.9, "interaction_parameter_eV_per_shared_site": 0.075, "formation_energy_eV_per_atom": -0.161, "density_g_per_cm3": 8.83, "volume_Å3_per_atom": 30.33, "volume_above_vegards_law_percent": 0.3, "mean_nearest_neighbour_distances_Å": {"Hg–Se": 2.56, "Hg–Te": 2.72}}, "structure": {"cell": {"a": 4.534, "c": 10.221}, "sites": [["Hg", "3a", 0.3322, 0, "2/3"], [{"Se": 0.119, "Te": 0.881}, "3b", 0.4722, 0, "1/6"]], "relaxed_in": "r²SCAN+rVV10", "starting_structure": "one between the relaxed HgSe and HgTe, both begun in the structure of HgSe, which is a calculated one from the Materials Project"}, "ground_state": {"method": "r²SCAN+rVV10", "program": "dft", "energy_above_hull_meV_per_atom": 12}, "notes_on_the_results": {"notes": ["The gap with spin–orbit coupling is HSE06's, less the 0.07 eV that the coupling takes from r²SCAN+rVV10's gap in this cell.", "Among measured and predicted phases the hull is of HgTe (F-43m) and HgSe (P3_221), and lies 8 meV per atom below the end members in this structure, from which the mixing energy is taken.", "The structure is the supercell's average, in HgSe's symmetry, and the atoms lie up to 0.20 Å from its sites. A learned potential took the relaxation's first steps, and DFT finished it.", "The formation energy is relative to solid Hg, trigonal Te and trigonal Se.", "The HgSe on the hull lies 24 meV per atom below its usual form, which is in space group F-43m (COD 9000047)."]}, "run_times": {"this_property": ["r²SCAN+rVV10 single point, 2 runs (6 atoms): 5 s (50 k-points) and 15 s (75 k-points, spin-polarised) on 4 vCPUs (AMD EPYC).", "r²SCAN+rVV10 relaxation (6 atoms, 75 k-points, 7 steps): 17 s on 4 vCPUs (AMD EPYC).", "r²SCAN+rVV10 relaxation (6 atoms, 243 k-points, 5 steps): 5 s on 16 vCPUs (AMD EPYC).", "r²SCAN+rVV10 single point with band energies, 4 runs (6 atoms, 81 k-points): from 11 s (bands at 9 k-points) to 22 s (bands at 69 k-points) on 4 vCPUs (AMD EPYC), summing to 61 s.", "r²SCAN+rVV10+SOC single point with band energies (6 atoms, 50 k-points, bands at 9 k-points): 17 s on 4 vCPUs (AMD EPYC).", "The learned potential PET-MAD, first guess at the structure, which DFT may not use (6 atoms): 9 s on 4 vCPUs (AMD EPYC).", "r²SCAN+rVV10 single point, 4 runs (6 atoms): from 13 s (75 k-points, spin-polarised) to 21 s (112 k-points) on 4 vCPUs (Intel Xeon), summing to 70 s.", "r²SCAN+rVV10 relaxation, 2 runs (6 atoms): 25 s (75 k-points, 7 steps) and 26 s (144 k-points, 6 steps) on 4 vCPUs (Intel Xeon).", "r²SCAN+rVV10 relaxation, 2 runs: 10 s (6 atoms, 243 k-points, 2 steps) and 6.0 min (84 atoms, 2×2×2 k-mesh, 7 steps) on 16 vCPUs (Intel Xeon).", "r²SCAN+rVV10 single point with band energies, 6 runs (6 atoms): from 8 s (14 k-points, bands at 5 k-points) to 36 s (144 k-points, bands at 113 k-points) on 4 vCPUs (Intel Xeon), summing to 85 s.", "r²SCAN+rVV10 single point with band energies (84 atoms, 1 k-point, bands at 6 k-points): 2.1 min on 16 vCPUs (Intel Xeon).", "The learned potential PET-MAD, relaxations of the shaken end members, with the choice of their supercell (84 atoms): 38 s on 4 vCPUs (Intel Xeon).", "HSE06 single point with band energies, 4 runs (6 atoms, bands at 5 k-points): from 32 s (14 k-points) to 72 s (144 k-points) on 16 vCPUs (Intel Xeon), summing to 3.9 min.", "icet and the learned potential PET-MAD, search for a special quasirandom structure, and its relaxation to start DFT from (84 atoms): 64 s on 4 vCPUs (AMD EPYC).", "r²SCAN+rVV10+SOC single point with band energies, 2 runs (6 atoms, 14 k-points, bands at 5 k-points): 22 to 23 s each on 4 vCPUs (Intel Xeon).", "r²SCAN+rVV10+SOC single point with band energies (84 atoms, 1 k-point, bands at 2 k-points): 6.1 min on 16 vCPUs (Intel Xeon).", "HSE06 single point with unfolded bands (84 atoms, 1 k-point, bands at 3 k-points): 98 min on 32 vCPUs (Intel Xeon).", "Together these used 58 vCPU-hours.", "Of these, the runs added for a random alloy's supercell (methods run: r²SCAN+rVV10, a learned potential, HSE06, r²SCAN+rVV10+SOC) used 58 vCPU-hours.", "A calculation may also rest on runs that weren't added for it.", "Its runs, timed or not, include those on its pure end members."]}}